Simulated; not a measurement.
{"formula": "Ca2AgAl4Si3", "space_group": "P-4m2", "property": "electric field gradients and quadrupole couplings", "method": {"name": "r²SCAN", "program": "dft", "known_error": "In our tests on 74 crystals, 83 quadrupole couplings of various elements lay typically 10% from the measured ones, and within 25% four times in five, though small ones can be far off."}, "notes": ["The gradients are for atoms at rest. Vzz is the tensor's principal value of largest size. A coupling is the size of eQVzz/h, for the isotope's tabulated quadrupole moment Q (Stone, IAEA, INDC(NDS)-0833, 2021). A site's number counts its element's sites in the structure's order."], "caution": "Some of these results are doubtful; see the notes after them.", "structure": {"cell": {"a": 4.374, "c": 10.291}, "sites": [["Ca", "2g", 0, 0.5, 0.2409], ["Ag", "1a", 0, 0, 0], ["Al", "1c", 0.5, 0.5, 0.5], ["Al", "1d", 0, 0, 0.5], ["Al", "2g", 0, 0.5, 0.8699], ["Si", "1b", 0.5, 0.5, 0], ["Si", "2g", 0, 0.5, 0.6287]], "relaxed_in": "r²SCAN", "starting_structure": "a calculated one from the Alexandria database"}, "values": {"sites": {"Ca": {"Vzz_1e21_V_per_m2": -0.75, "asymmetry": 0.95, "isotope": "43Ca", "quadrupole_coupling_size_MHz": 0.741, "highest_NQR_line_MHz": 0.143}, "Ag": {"Vzz_1e21_V_per_m2": -9.74, "asymmetry": 0.0}, "Al1": {"Vzz_1e21_V_per_m2": -1.17, "asymmetry": 0.0, "Vzz_axis": "along c", "isotope": "27Al", "quadrupole_coupling_size_MHz": 4.15, "highest_NQR_line_MHz": 1.24}, "Al2": {"Vzz_1e21_V_per_m2": -1.13, "asymmetry": 0.0, "Vzz_axis": "along c", "isotope": "27Al", "quadrupole_coupling_size_MHz": 3.99, "highest_NQR_line_MHz": 1.2}, "Al3": {"Vzz_1e21_V_per_m2": -1.13, "asymmetry": 0.86, "Vzz_axis": "at right angles to c", "isotope": "27Al", "quadrupole_coupling_size_MHz": 4.01, "highest_NQR_line_MHz": 1.09}, "Si1": {"Vzz_1e21_V_per_m2": -2.91, "asymmetry": 0.0}, "Si2": {"Vzz_1e21_V_per_m2": -0.92, "asymmetry": 0.04}}}, "ground_state": {"method": "r²SCAN", "program": "dft", "energy_above_hull_meV_per_atom": 125, "magnetic_order": "none"}, "notes_on_the_results": {"notes": ["By Löwdin's projections, Al1's p orbital along the axis of Vzz holds 0.77 electrons, and the two across it 0.61 each on average; Al2's p orbital along the axis of Vzz holds 0.77 electrons, and the two across it 0.62 each on average; Al3's p orbital along the axis of Vzz holds 0.98 electrons, and the two across it 0.72 each on average. These counts move charge from anions to cations, so they compare only between sites with like neighbours, and to about 0.03 electron. In our tests such counts followed large changes of a gradient, but not always those of about 10%.", "At Ca, Ag, Si1 and Si2, a coarser mesh of k-points may change the gradient by up to a quarter, or by 0.04 × 10²¹ V/m² where it is small.", "Where the asymmetry is near 1, Vzz's sign and axis say little."]}, "run_times": {"this_property": ["r²SCAN single point with electric field gradients, 2 runs (10 atoms): 5 s (968 k-points) and 12 s (2,028 k-points) on 16 vCPUs (AMD EPYC).", "r²SCAN single point (10 atoms, 432 k-points): 15 s on 4 vCPUs (AMD EPYC).", "Together these used 5.5 vCPU-minutes."]}}